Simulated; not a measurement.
{"formula": "Na2GaAlSe4", "space_group": "I-4", "property": "orbital make-up of the electronic states", "method": {"name": "r²SCAN+rVV10, with Löwdin's projections of the states", "program": "our DFT code", "known_error": "In our tests on 61 crystals, our DFT code and VASP agreed within 0.05 eV on a centre and 1 point on a share nine times in ten, but another choice of orbitals often changes a share by 10 to 60% of itself, and typically moves a centre by 0.1 eV, or by 0.3 for an early metal's d and 0.7 for a metal's p."}, "notes": ["Our DFT code projects the states on free atoms' orbitals, made orthogonal by Löwdin's method, and our own script averages over energy, so counts and shares are approximate.", "A shell's centre is the mean energy of the middle 80% of its filled states, over all its element's atoms, and its marks are the means around their 10% and 90% points. Its count includes its share of the bonds, so a formally empty shell has one too.", "Energies are from the valence-band top, and states are counted down to −17 eV. A shell may have gaps between its marks, so its centre is a mean and needn't be a level. Weight in a distant band can pull a mark far out, and the centre too.", "The shares of the highest filled and the lowest empty state are means over any states that are degenerate with them. Those within 0.3 eV can differ, since a flatter band nearby can outweigh that state.", "These states are calculated without spin–orbit coupling, which would split Se 4p.", "The remaining notes are on the crystal's structure and ground state.", "The gap in r²SCAN+rVV10 is typically 20 to 30% too narrow, by our tests."], "caution": "Some of these results are doubtful; see the notes after them.", "values": {"filled_shells": {"Ga 4s": {"electrons_per_atom": 1.0, "centre_eV": -6.85, "lower_mark_eV": -12.8, "upper_mark_eV": -4.1}, "Ga 4p": {"electrons_per_atom": 1.7, "centre_eV": null, "lower_mark_eV": null, "upper_mark_eV": -1.3}, "Al 3p": {"electrons_per_atom": 1.7, "centre_eV": null, "lower_mark_eV": null, "upper_mark_eV": -1.4}, "Se 4p": {"electrons_per_atom": 4.8, "centre_eV": -1.7, "lower_mark_eV": -4.3, "upper_mark_eV": -0.5}}, "shares_within_0.3_eV_of_the_valence_band_top_percent": {"Se 4p": 96, "Al 3p": 1, "Ga 4p": 1, "the rest": 3}, "shares_within_0.3_eV_of_the_conduction_band_bottom_percent": {"Se 4p": 17, "Ga 4s": 15, "the rest": 67}, "shares_of_the_highest_filled_state_percent": {"Se 4p": 98, "the rest": 2}, "shares_of_the_lowest_empty_state_percent": {"Ga 4s": 14, "Se 4p": 12, "the rest": 74}}, "structure": {"cell": {"a": 6.64, "c": 9.307}, "sites": [["Na", "2a", 0, 0, 0], ["Na", "2c", 0, 0.5, 0.25], ["Ga", "2b", 0, 0, 0.5], ["Al", "2d", 0, 0.5, 0.75], ["Se", "8g", 0.1917, 0.2498, 0.6274]], "relaxed_in": "r²SCAN+rVV10", "starting_structure": "a calculated one from the Open Quantum Materials Database"}, "ground_state": {"method": "r²SCAN+rVV10", "program": "our DFT code", "energy_above_hull_meV_per_atom": 6, "magnetic_order": "none"}, "notes_on_the_results": {"notes": ["Part of Ga 4p lies far down, among the s bands, which pull its lower mark down to −12.1 eV, and can pull its centre too, which comes out at −5.06 eV, so neither is given as a value.", "Part of Al 3p lies far down, among the s bands, which pull its lower mark down to −12.2 eV, and can pull its centre too, which comes out at −5.31 eV, so neither is given as a value.", "The rest of the states lies in shells that aren't named, such as most elements' outer s, or in no orbital, as between the atoms. At the conduction-band bottom it is so large that the named shells are a poor description. Most metals' empty p shells aren't projected on, so their neighbours' counts and shares take in part of that weight."]}, "run_times": {"this_property": ["Our DFT code, r²SCAN+rVV10 single point with density of states (8 atoms, 6×6×6 k-mesh, 12×12×12 k-mesh for the density of states): 20 s on 16 vCPUs (AMD EPYC)."]}}